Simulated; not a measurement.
{"material": "amorphous SiO₂/largely crystalline HfO₂ with an oxide layer of 75% Te and 25% Zr", "family": "dipole layers between amorphous silica and largely crystalline hafnia", "design": {"dopant": "Te", "codopant": "Zr", "share": 25}, "added_cations_1e14_per_cm2": {"Te": 5.44, "Zr": 1.81}, "method": "Learned potentials made this structure. NEP89 quenched the two films, and PET-MAD relaxed them, and then, with every mass set to 25 u, melted the middle of the stack at 5000 K, held it at 3200 K for 4.5 ps, cooled it to 1400 K in 9 ps and then to 100 K, and relaxed it. r²SCAN at 500 eV (PAW, Γ point, dipole correction) then relaxed it for up to 12 steps, towards 0.12 eV/Å. Atoms tagged 0 stayed where the potentials put them, and those tagged 2 moved as one body. The undoped stacks' and crystalline oxides' values were calculated beforehand in the DFT code, with the same PAW files. A threshold shift is the vacuum step of a blank, which is the same stack with a layer of HfO₂, less this stack's.", "check_against_measurements": "This method missed its check: for six elements, differences between mean shifts were 0.32 V off, where 0.25 was allowed and predicting no change gives 0.44. That supports a large change's direction, and not its size. The other quantities are unchecked. No measured shift was compared for Te. No measured shift was compared for Zr.", "limits": "There is no silicon channel, gate metal or fixed charge, and the layer was put at the interface by hand. The potentials have no explicit long-range electrostatics. PET-MAD's energies favour large dipoles more than r²SCAN's do, so it probably exaggerates differences between layers. The slab's free faces can set its gap. The melt's height is fixed by an assumed volume for each oxide, which the added thickness mostly repeats.", "note": "This is one small glass. Its step scatters from glass to glass by 0.6 to 1.2 V, depending on the layer, so only the mean of many is a prediction. A state's shares are as the DFT code divides it among the atoms, and another division would give other shares.", "zero_of_the_shifts": "The blank only adds HfO₂ to HfO₂, which should shift nothing, yet its vacuum step lies 0.26 ± 0.05 V from that of the stack with no layer, for an unknown cause. So the zero of these shifts is unsure by about that much, and those from the blank were mostly more negative than the measured ones.", "threshold_shift_of_all_cells_V": {"mean": -0.697, "standard_error": 0.067, "cells": 126, "mean_from_the_stack_with_no_layer": -0.439}, "r2SCAN": {"vacuum_step_hafnia_less_silica_eV": -1.872, "slab_gap_eV": 3.562, "highest_filled_state_shares": {"Si": 0.0, "O": 0.85, "Hf": 0.02, "Te": 0.13, "Zr": 0.01}, "lowest_empty_state_shares": {"Si": 0.03, "O": 0.45, "Hf": 0.04, "Te": 0.47, "Zr": 0.01}, "threshold_shift_V": -0.045, "largest_force_left_eV_per_angstrom": 0.115, "dopants": {"Te": {"effective_coordination_number": 3.32, "oxygen_bond_angstrom": 1.926, "share_of_its_oxygens_on_Si": 0.32, "share_of_its_oxygens_on_Hf": 0.47}, "Zr": {"effective_coordination_number": 4.77, "oxygen_bond_angstrom": 2.055, "share_of_its_oxygens_on_Si": 0.3, "share_of_its_oxygens_on_Hf": 0.5}}, "Si_O_Si_bridges": 43, "oxygens_on_one_Si": 10, "O_O_bonds": 0}, "structure_from_the_learned_potentials": {"cell_angstrom": [10.5, 10.5, 30.0], "elements": "Si Si O O Si O Si O O O O O Si O O O Si O O O O Si O O Si O O O O O Si O O O O O O Si O O Si O O O Si O O O O O O Si O Si O O O Si O Si Si O Si Si Si Si Si O Si O Si O O O O Hf O Hf O O Hf O O Hf Hf Hf O Hf Hf O Hf O O O O O O O O Hf Hf O O O Hf Hf O Hf O O O O O Hf O O Hf Hf O O O Hf O O O O O Hf O O O Hf Hf O O O O Hf Hf Hf O O O O Te O O Te Zr Te Te O O O O Te Te O O O O O O O Zr O O O", "tags": "111011001010100101001111001110011000111011100111001000000111101000000110222122221111121121111222212122212212221121122211112111211122212211212121111111111111111111111111", "positions_angstrom": [[0.455, 7.993, 10.954], [9.742, 3.621, 11.854], [9.644, 7.518, 10.112], [8.092, 8.083, 7.845], [0.091, 2.41, 9.098], [0.081, 8.596, 12.4], [3.524, 4.917, 7.87], [3.116, 3.634, 6.926], [0.021, 0.881, 9.632], [4.098, 6.416, 5.378], [6.134, 4.696, 10.361], [0.769, 2.7, 5.949], [1.263, 0.307, 10.535], [2.774, 8.664, 6.348], [2.64, 6.227, 7.511], [5.244, 10.352, 10.488], [5.498, 5.743, 6.011], [10.296, 3.328, 10.356], [1.29, 6.825, 5.423], [4.812, 10.078, 5.942], [2.773, 0.909, 10.376], [2.928, 7.078, 11.967], [0.672, 3.742, 12.646], [4.486, 3.387, 11.836], [6.309, 0.128, 6.137], [5.06, 5.32, 7.517], [5.768, 8.482, 12.918], [3.014, 7.208, 13.622], [3.578, 4.486, 9.439], [6.863, 2.955, 7.58], [2.055, 2.389, 6.905], [4.966, 1.895, 9.029], [0.948, 0.867, 12.058], [10.346, 6.828, 7.764], [1.585, 2.335, 8.464], [8.13, 5.674, 8.858], [6.294, 1.257, 12.415], [6.654, 0.416, 11.085], [4.01, 5.97, 11.483], [6.619, 6.899, 5.954], [9.327, 1.506, 13.999], [7.385, 1.435, 9.979], [7.136, 6.951, 11.095], [3.594, 10.123, 8.378], [2.75, 7.057, 6.117], [8.589, 4.757, 11.481], [3.32, 8.6, 11.614], [7.543, 9.588, 11.328], [6.418, 1.572, 5.377], [9.166, 7.465, 5.523], [10.154, 8.503, 14.989], [3.431, 10.082, 6.771], [10.021, 4.987, 6.012], [7.791, 7.989, 6.237], [2.642, 0.963, 6.407], [6.151, 4.342, 5.403], [6.517, 0.387, 7.722], [7.126, 8.208, 12.132], [1.151, 9.241, 10.201], [4.135, 0.581, 9.564], [4.537, 4.65, 10.744], [9.66, 3.036, 7.932], [7.545, 5.509, 10.45], [9.029, 7.041, 8.684], [10.364, 6.546, 6.153], [6.956, 3.012, 5.947], [6.589, 1.735, 8.607], [8.534, 3.008, 5.55], [9.867, 3.431, 6.358], [8.979, 2.4, 12.665], [9.517, 8.916, 13.551], [7.341, 9.453, 5.684], [5.926, 7.408, 24.616], [8.318, 9.157, 22.609], [3.118, 0.408, 24.564], [5.129, 3.926, 18.978], [5.597, 2.158, 22.806], [9.735, 0.404, 23.095], [5.925, 0.409, 24.617], [3.069, 9.159, 22.607], [8.09, 9.244, 20.514], [1.314, 2.09, 18.865], [5.19, 4.239, 16.987], [5.434, 0.561, 19.262], [2.625, 2.117, 20.526], [7.07, 9.157, 24.194], [1.484, 9.24, 18.902], [8.212, 2.062, 20.462], [4.484, 7.408, 23.09], [6.478, 5.225, 19.6], [2.775, 9.176, 20.459], [4.238, 3.967, 20.926], [9.082, 4.45, 14.521], [5.597, 5.657, 22.804], [3.068, 2.159, 22.608], [0.676, 0.405, 24.62], [3.068, 5.661, 22.608], [8.392, 1.708, 15.304], [8.366, 3.909, 24.569], [8.227, 5.721, 20.435], [1.822, 5.655, 24.195], [5.925, 3.909, 24.618], [0.346, 9.157, 22.807], [6.638, 9.273, 18.922], [7.071, 5.657, 24.195], [1.821, 2.156, 24.195], [1.545, 3.83, 20.904], [7.07, 2.157, 24.195], [0.676, 3.906, 24.623], [3.117, 3.908, 24.563], [6.933, 7.506, 20.597], [4.276, 7.463, 20.826], [8.318, 2.159, 22.61], [4.339, 0.858, 15.639], [8.942, 1.49, 18.584], [3.118, 7.408, 24.566], [9.734, 7.406, 23.095], [4.485, 3.909, 23.091], [4.166, 0.407, 20.936], [8.982, 3.875, 20.89], [6.902, 0.462, 20.717], [2.632, 5.347, 20.582], [0.346, 5.656, 22.808], [5.872, 1.01, 17.161], [0.414, 1.702, 14.475], [9.437, 7.474, 21.0], [0.345, 2.156, 22.81], [7.685, 2.019, 17.1], [6.601, 2.464, 19.198], [0.12, 10.433, 16.989], [0.678, 7.406, 24.62], [1.822, 9.155, 24.194], [9.734, 3.906, 23.096], [1.716, 7.176, 20.37], [8.367, 7.408, 24.569], [8.367, 0.406, 24.567], [9.49, 0.47, 20.905], [0.11, 7.542, 19.157], [4.485, 0.409, 23.092], [0.234, 0.371, 19.06], [5.596, 9.159, 22.804], [4.436, 9.422, 15.475], [8.318, 5.66, 22.61], [9.431, 5.962, 18.902], [4.398, 5.404, 15.657], [3.159, 0.483, 13.83], [8.251, 7.966, 13.282], [6.005, 3.128, 13.086], [2.1, 3.302, 17.326], [9.342, 5.009, 16.218], [5.498, 7.704, 19.269], [0.298, 3.874, 16.821], [4.004, 2.109, 18.986], [5.255, 2.282, 14.56], [0.597, 7.452, 17.172], [1.801, 2.14, 13.232], [1.038, 9.013, 16.205], [1.616, 0.374, 20.741], [9.399, 9.156, 19.033], [2.82, 4.413, 15.649], [3.109, 4.737, 18.675], [9.115, 10.465, 13.576], [7.988, 3.936, 17.114], [2.773, 1.668, 16.453], [3.978, 9.048, 13.504], [5.295, 4.897, 14.106], [1.482, 6.766, 11.243], [4.2, 9.263, 18.982]]}, "structure_after_r2SCAN": {"cell_angstrom": [10.5, 10.5, 30.0], "elements": "Si Si O O Si O Si O O O O O Si O O O Si O O O O Si O O Si O O O O O Si O O O O O O Si O O Si O O O Si O O O O O O Si O Si O O O Si O Si Si O Si Si Si Si Si O Si O Si O O O O Hf O Hf O O Hf O O Hf Hf Hf O Hf Hf O Hf O O O O O O O O Hf Hf O O O Hf Hf O Hf O O O O O Hf O O Hf Hf O O O Hf O O O O O Hf O O O Hf Hf O O O O Hf Hf Hf O O O O Te O O Te Zr Te Te O O O O Te Te O O O O O O O Zr O O O", "tags": "111011001010100101001111001110011000111011100111001000000111101000000110222122221111121121111222212122212212221121122211112111211122212211212121111111111111111111111111", "positions_angstrom": [[0.446, 8.016, 10.919], [9.625, 3.61, 11.806], [9.625, 7.533, 10.106], [8.092, 8.083, 7.845], [0.086, 2.394, 9.081], [0.042, 8.728, 12.302], [3.524, 4.917, 7.87], [3.116, 3.634, 6.926], [-0.0, 0.849, 9.562], [4.098, 6.416, 5.378], [6.075, 4.686, 10.321], [0.769, 2.7, 5.949], [1.238, 0.301, 10.488], [2.774, 8.664, 6.348], [2.64, 6.227, 7.511], [5.2, 10.362, 10.515], [5.498, 5.743, 6.011], [10.292, 3.286, 10.36], [1.29, 6.825, 5.423], [4.812, 10.078, 5.942], [2.743, 0.917, 10.362], [2.883, 7.013, 11.967], [0.539, 3.795, 12.642], [4.446, 3.315, 11.784], [6.309, 0.128, 6.137], [5.06, 5.32, 7.517], [5.771, 8.448, 12.929], [3.017, 7.127, 13.621], [3.531, 4.455, 9.422], [6.863, 2.955, 7.58], [2.055, 2.389, 6.905], [4.961, 1.892, 9.025], [0.866, 0.91, 11.986], [10.346, 6.828, 7.764], [1.585, 2.335, 8.464], [8.13, 5.674, 8.858], [6.262, 1.253, 12.435], [6.618, 0.42, 11.094], [3.948, 5.91, 11.466], [6.619, 6.899, 5.954], [9.163, 1.486, 13.92], [7.359, 1.434, 9.994], [7.076, 6.95, 11.043], [3.594, 10.123, 8.378], [2.75, 7.057, 6.117], [8.51, 4.734, 11.401], [3.269, 8.534, 11.612], [7.5, 9.582, 11.312], [6.418, 1.572, 5.377], [9.166, 7.465, 5.523], [10.222, 8.514, 14.849], [3.431, 10.082, 6.771], [10.021, 4.987, 6.012], [7.791, 7.989, 6.237], [2.642, 0.963, 6.407], [6.151, 4.342, 5.403], [6.517, 0.387, 7.722], [7.111, 8.188, 12.096], [1.178, 9.229, 10.141], [4.114, 0.592, 9.563], [4.49, 4.599, 10.721], [9.66, 3.036, 7.932], [7.477, 5.509, 10.4], [9.029, 7.041, 8.684], [10.364, 6.546, 6.153], [6.956, 3.012, 5.947], [6.589, 1.735, 8.607], [8.534, 3.008, 5.55], [9.867, 3.431, 6.358], [8.885, 2.351, 12.554], [9.483, 8.928, 13.482], [7.341, 9.453, 5.684], [5.298, 7.635, 24.341], [7.691, 9.384, 22.334], [2.491, 0.634, 24.289], [4.584, 4.13, 18.727], [4.97, 2.385, 22.53], [9.108, 0.631, 22.82], [5.298, 0.635, 24.342], [2.441, 9.386, 22.332], [7.53, 9.463, 20.236], [0.823, 2.284, 18.504], [4.677, 4.303, 16.75], [4.909, 0.78, 19.026], [2.047, 2.325, 20.223], [6.442, 9.384, 23.919], [0.975, 9.452, 18.568], [7.656, 2.288, 20.176], [3.856, 7.635, 22.815], [5.908, 5.46, 19.314], [2.209, 9.4, 20.185], [3.643, 4.196, 20.664], [8.764, 4.5, 14.193], [4.97, 5.884, 22.529], [2.44, 2.386, 22.332], [0.049, 0.631, 24.345], [2.44, 5.888, 22.333], [8.172, 1.796, 15.156], [7.739, 4.136, 24.294], [7.634, 5.936, 20.166], [1.194, 5.882, 23.92], [5.298, 4.136, 24.343], [-0.281, 9.383, 22.532], [6.085, 9.475, 18.694], [6.443, 5.884, 23.92], [1.194, 2.382, 23.92], [0.958, 4.043, 20.583], [6.443, 2.384, 23.92], [0.048, 4.133, 24.348], [2.489, 4.134, 24.288], [6.337, 7.722, 20.346], [3.689, 7.682, 20.539], [7.69, 2.386, 22.335], [4.055, 0.928, 15.441], [8.398, 1.743, 18.28], [2.49, 7.635, 24.291], [9.106, 7.632, 22.82], [3.857, 4.136, 22.816], [3.56, 0.63, 20.678], [8.406, 4.104, 20.634], [6.346, 0.688, 20.471], [2.052, 5.553, 20.283], [-0.282, 5.882, 22.533], [5.447, 1.119, 17.026], [0.245, 1.709, 14.381], [8.828, 7.691, 20.738], [-0.282, 2.383, 22.535], [7.158, 2.258, 16.751], [6.057, 2.707, 18.966], [-0.321, 10.541, 16.719], [0.05, 7.632, 24.344], [1.195, 9.381, 23.919], [9.106, 4.132, 22.821], [1.135, 7.409, 20.144], [7.74, 7.635, 24.294], [7.74, 0.633, 24.292], [8.91, 0.696, 20.622], [-0.473, 7.727, 18.928], [3.858, 0.636, 22.817], [-0.332, 0.619, 18.716], [4.969, 9.385, 22.529], [4.189, 9.466, 15.433], [7.69, 5.887, 22.335], [8.842, 6.178, 18.642], [4.043, 5.526, 15.345], [3.269, 0.526, 13.577], [8.268, 7.906, 13.204], [5.955, 3.126, 13.051], [1.721, 3.465, 16.979], [8.972, 5.177, 15.847], [4.928, 7.924, 19.0], [-0.082, 4.087, 16.503], [3.463, 2.314, 18.72], [5.363, 2.3, 14.631], [0.278, 7.501, 17.072], [1.609, 2.225, 13.16], [0.832, 9.129, 16.274], [1.015, 0.581, 20.416], [8.874, 9.365, 18.774], [2.443, 4.572, 15.297], [2.574, 4.936, 18.386], [8.954, 10.437, 13.564], [7.563, 4.165, 16.709], [2.446, 1.826, 16.096], [3.976, 9.061, 13.439], [5.067, 4.852, 13.957], [1.413, 6.756, 11.277], [3.657, 9.493, 18.736]]}, "run_times": ["melt and quench of 2 cells with the learned potential PET-MAD, 64 runs (168 atoms): 2,189 to 7,628 s each on 4 vCPUs (AMD EPYC, Intel Xeon).", "r²SCAN relaxation, 128 runs (168 atoms): 124 to 956 s each on 16 vCPUs (AMD EPYC, Intel Xeon).", "HSE06 single point, 3 runs (168 atoms): 392 to 545 s each on 16 vCPUs (AMD EPYC)."]}